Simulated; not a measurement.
{"formula": "IrNb3S8", "space_group": "C2/c", "property": "band gap", "method": {"name": "HSE06, without phonons or spin–orbit coupling, but for the values that name the coupling", "program": "dft", "known_error": "In our tests HSE06 closed several narrow gaps, of up to 0.3 eV, and an optical one of 0.75 eV. A zero can also be false where the real crystal has a lower symmetry."}, "notes": ["The calculation keeps the crystal's symmetry, so it could miss a gap that needs orbitals or charges to order, or atoms to pair."], "structure": {"cell": {"a": 11.609, "b": 6.746, "c": 13.129, "beta": 115.82}, "sites": [["Ir", "4e", 0, 0.0838, 0.25], ["Nb", "4e", 0, 0.6401, 0.25], ["Nb", "8f", 0.2362, 0.1072, 0.7509], ["S", "8f", 0.0985, 0.1348, 0.124], ["S", "8f", 0.1047, 0.3623, 0.6217], ["S", "8f", 0.1334, 0.3518, 0.36], ["S", "8f", 0.1519, 0.1349, 0.8896]], "relaxed_in": "r²SCAN+rVV10", "starting_structure": "a calculated one from the Materials Project"}, "values": {"band_gap_eV": 0.0, "band_gap_with_spin_orbit_eV": 0.0}, "ground_state": {"method": "r²SCAN+rVV10", "program": "dft", "energy_above_hull_meV_per_atom": 54, "band_gap_eV": 0.0, "band_gap_with_spin_orbit_eV": 0.0, "magnetic_order": "none"}, "notes_on_the_results": {"notes": ["When HSE06 is made self-consistent with spin–orbit coupling, there is still no gap."]}, "run_times": {"this_property": ["HSE06 single point with band energies (24 atoms, 32 k-points, bands at 6 k-points): 3.2 min on 32 vCPUs (AMD EPYC).", "HSE06 single point (24 atoms, 32 k-points): 98 s on 32 vCPUs (AMD EPYC).", "r²SCAN+SOC single point with band energies (24 atoms, 60 k-points, with a search for the band edges over many further k-points): 2.4 min on 16 vCPUs (AMD EPYC).", "HSE06+SOC single point with band energies (24 atoms, 32 k-points, bands at 4 k-points): 10 min on 16 vCPUs (AMD EPYC).", "r²SCAN single point (24 atoms, 24 k-points): 15 s on 4 vCPUs (AMD EPYC).", "r²SCAN single point (24 atoms, 240 k-points): 25 s on 16 vCPUs (AMD EPYC).", "r²SCAN single point with band energies (24 atoms, 108 k-points, bands at 162 k-points): 44 s on 16 vCPUs (AMD EPYC).", "Together these used 6.3 vCPU-hours."]}}